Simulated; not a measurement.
{"formula": "LaAlO3", "space_group": "R-3c", "property": "point defect", "of": {"defect": "Zr on La's site"}, "method": {"name": "HSE06 supercell at one k-point, with the atoms relaxed from where r²SCAN left them after a search in PBEsol, and corrected for its size, with r²SCAN's changes of energy in a larger supercell of 200 atoms", "program": "VASP 6.6.1, with our DFT code for the band gap and the permittivities, and pydefect 0.10.1 for the correction", "known_error": "Twenty donors' levels were 0.13 eV from measured ones on average, but the eight deeper than 0.1 eV were 0.3 off and the worst 1.2; those tests had no larger supercell and no relaxation in the hybrid."}, "notes": ["Charges from +1 to −1 were calculated, in a supercell of 80 atoms whose images lie 10.7 Å apart. There, at one mean-value k-point, away from Γ, VASP relaxed 15 defect structures with PBEsol, and then, with r²SCAN, the best at each charge that the defect held. A relaxation stops, often at its first step in the second functional, once it is predicted to gain under 4 meV more in the first or 8 meV in the second, and that gain is counted. One that runs out of steps may have up to 50 meV left. The size correction (after Kumagai and Oba) uses a static permittivity of 26 to 29 by axis.", "Where Zr has a partly filled d or f shell, its levels are less sure, since its starting structures and spins come from semilocal functionals, and a hybrid too can misplace such a shell. Much of the conduction-band bottom lies on La, whose 4f levels r²SCAN misplaces, so the defect's levels are less sure than usual.", "Each charge's spin was chosen at a k-point that splits degenerate levels, and in PBEsol unless another came close there, so a higher one may be the true one. Only the nearest neighbours are listed, so longer bonds may be left out.", "The remaining notes are on the crystal's structure and ground state.", "The gap in r²SCAN is typically 20 to 30% too narrow, by our tests."], "caution": "Some of these results are doubtful; see the notes after them.", "structure": {"cell": {"a": 5.368, "c": 13.11}, "sites": [["La", "6a", 0, 0, 0.25], ["Al", "6b", 0, 0, 0], ["O", "18e", 0.4704, 0, 0.25]], "relaxed_in": "r²SCAN", "starting_structure": "a measured one from the Crystallography Open Database"}, "values": {"host_band_gap_eV": 5.43, "stable_charges": [1, 0, -1], "transition_levels": [{"charges": "+1/0", "above_valence_band_eV": 4.52, "below_conduction_band_eV": 0.92}, {"charges": "0/-1", "above_valence_band_eV": 5.4, "below_conduction_band_eV": 0.03}], "capture_of_a_carrier": {"charge_before": 0, "captures": "hole", "zero_phonon_line_eV": 4.52, "relaxation_energy_eV": 1.25, "mean_phonon_energy_meV": 57, "huang_rhys_factor": 21.9, "classical_barrier_to_nonradiative_capture_eV": 2.14, "emission_peak_if_radiative_eV": 3.27, "emission_width_at_300_K_eV": 0.7}}, "ground_state": {"method": "r²SCAN", "program": "our DFT code", "energy_above_hull_meV_per_atom": 0, "magnetic_order": "none"}, "notes_on_the_results": {"notes": ["VASP then relaxed the perfect cell and three of the defect's structures in HSE06, on the same lattice. The perfect cell's atoms moved by up to 0.03 Å, which gained 0.05 eV, and the defect's structures were given the same moves beforehand. The valence-band top is the perfect cell's highest level, moved by r²SCAN's step from its k-point to the true top. The gap of 5.43 eV is HSE06's by our DFT code on r²SCAN's structure, plus the 0.12 eV by which relaxing widened it at the cell's k-point.", "With r²SCAN, VASP also relaxed the states that are stable or nearly so in a larger supercell, of 200 atoms whose images lie 14.2 Å apart, and corrected them likewise. That changed their energies by −0.01 eV at +1, +0.10 eV at 0 and +0.10 eV at −1. HSE06 wasn't run in that cell, and its energies at those charges are given the same changes. A still larger cell might move a level by up to as much again, either way.", "As the Fermi level rises through the gap, the defect's charge goes from +1 to 0, then −1. (+1/0) lies 4.52 eV above the valence-band top and 0.92 eV below the conduction-band bottom. (0/−1) lies 5.40 eV above the valence-band top and 0.03 eV below the conduction-band bottom.", "Counting from the valence-band top, the study from r²SCAN's energies, in HSE06's gap of 5.31 eV on r²SCAN's structure, has (+1/0) at 4.45 eV; (0/−1) at 5.29 eV.", "At a charge of +1, it has 9 O at 2.22 to 2.79 Å, where La had 12 O at 2.49 to 2.88 Å (of which 3 O are now 3.13 to 3.19 Å away), and lies 0.3 Å off the site. At a charge of 0, with one unpaired electron and 85% of the atoms' spin on one Zr, it has 7 O at 2.24 to 2.97 Å, where La had 12 O at 2.49 to 2.88 Å (of which 5 O are now 2.99 to 3.33 Å away), and lies 0.6 Å off the site. At a charge of −1, it has 7 O at 2.24 to 2.99 Å, where La had 12 O at 2.49 to 2.88 Å (of which 5 O are now 2.96 to 3.43 Å away), and lies 0.7 Å off the site.", "The defect's own relaxation in HSE06 gained 0.02 eV at +1, 0.02 eV at 0 and 0.03 eV at −1.", "At a charge of 0 the defect can capture a hole from the valence-band top, which frees 4.52 eV. The atoms then move, by 5.2 amu^½ Å in mass-weighted distance, and give 1.25 eV to phonons, so the emission peaks at 3.27 eV. Of that relaxation, 0.42 eV is the correction for the cell's size, mostly for the ions' polarisation beyond it. The motion and its forces are only those within the cell. By the forces that set off that motion, the phonons' mean energy is 57 meV, and so the Huang–Rhys factor is 22. That makes the band 0.63 eV wide at half its height in the cold, and 0.70 eV at 300 K. The two states' parabolas cross 2.1 eV up, which is the classical barrier to capture without light. Any error in HSE06's gap passes into these energies. Stiff modes rule the phonons' mean energy, so the Huang–Rhys factor is a lower bound. This isn't the light of a transition within Zr's own d or f shells, which wasn't calculated. In our one test, HSE06 put the emission of C in GaN 0.6 eV too low.", "In r²SCAN another spin lay about as low at a charge of −1. The hybrid may not have been run with that spin, so such a charge may be more stable than it seems here.", "The level (0/−1) lies so near the conduction-band bottom that the charge −1 may not be stable. HSE06 often makes so wide a gap too narrow, by a few tenths of an eV or, in the widest, by over 2 eV, so levels may lie further from one edge or both than is given, and one just inside the true gap may be missed."]}, "run_times": {"this_property": ["Our DFT code, r²SCAN single point (10 atoms, 108 k-points): 4 s on 4 vCPUs (AMD EPYC).", "Our DFT code, HSE06 single point with band energies (10 atoms, 4×4×4 k-mesh, bands at 1 k-point): 13 s on 16 vCPUs (AMD EPYC).", "Our DFT code, r²SCAN single point with band energies (10 atoms, 6×6×6 k-mesh, bands at 4 k-points): 5 s on 4 vCPUs (AMD EPYC).", "Our DFT code, r²SCAN DFPT Γ-point phonons, permittivity and Born charges with their ground state (10 atoms, 108 k-points, further k-points of its own for the field's response): 20 s on 16 vCPUs (Intel Xeon).", "pydefect, finite-size charge corrections, 20 runs: 2 to 6 s each on 4 vCPUs, summing to 58 s.", "Its runs, timed or not, include those on the perfect crystal, and the semilocal search for the defect's structures."]}}